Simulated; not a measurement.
{"formula": "Ba2Nb2O7", "space_group": "Cmc2_1", "property": "point defect", "of": {"defect": "interstitial Ba"}, "method": {"name": "r²SCAN supercell at one k-point, searched from several starting structures in PBEsol, relaxed in VASP, given its energies by single points in our DFT code, corrected for its size, and set against HSE06's band edges", "program": "VASP 6.6.1 for the supercells' structures, with our DFT code for their energies, our DFT code for the band edges and the permittivity, and pydefect 0.10.1 for the correction", "known_error": "This sort of defect wasn't checked systematically, but donors' levels deeper than 0.1 eV were 0.4 eV from measured ones on average, and anion vacancies' 0.6 eV; formation energies were 0.5 eV off for Schottky and Frenkel pairs, nearly all in halides, and a like calculation of neutral oxygen vacancies was 0.8 eV off. All those tests but the oxygen vacancies' had VASP's energies for the supercells, and not our DFT code's. The cells weren't relaxed again in our DFT code, which would usually change the energies only slightly."}, "notes": ["Charges from +2 to 0 were calculated, in a supercell of 88 atoms whose images lie 10.0 Å apart. There, at one mean-value k-point, away from Γ, VASP relaxed seven defect structures with PBEsol, and then, with r²SCAN, the best at each charge that the defect held. A relaxation stops, often at its first step in the second functional, once it is predicted to gain under 4 meV more in the first or 8 meV in the second, and that gain is counted. One that runs out of steps may have up to 50 meV left. The size correction (after Kumagai and Oba) uses a static permittivity of 25 to 195 by axis.", "The remaining notes are on the crystal's structure and ground state.", "In a wide-gap oxide of Ti, V, Nb, Ta, Mo or W, the gap in r²SCAN is typically 0 to 15% below the measured edge of absorption, by our tests."], "caution": "Some of these results are doubtful; see the notes after them.", "structure": {"cell": {"a": 4.018, "b": 27.277, "c": 6.019}, "sites": [["Ba", "4a", 0, 0.0514, 0], ["Ba", "4a", 0, 0.2008, 0.4276], ["Nb", "4a", 0, 0.3364, 0.451], ["Nb", "4a", 0, 0.4389, 0.9934], ["O", "4a", 0, 0.0531, 0.5242], ["O", "4a", 0, 0.1527, 0.9833], ["O", "4a", 0, 0.2873, 0.6632], ["O", "4a", 0, 0.2968, 0.2116], ["O", "4a", 0, 0.3906, 0.7828], ["O", "4a", 0, 0.403, 0.2788], ["O", "4a", 0, 0.4941, 0.7899]], "relaxed_in": "r²SCAN", "starting_structure": "a guess, made by putting other elements into another crystal's structure, and relaxing or resizing it with learned potentials"}, "values": {"host_band_gap_eV": 4.26, "stable_charges": null, "transition_levels": [{"charges": "+2/+1", "above_valence_band_eV": 3.95, "below_conduction_band_eV": 0.31}, {"charges": "+1/0", "above_valence_band_eV": null, "below_conduction_band_eV": null}], "formation_energy_with_fermi_level_at_valence_band_top_eV": {"+2": -3.96, "+1": -0.01, "0": 3.97}, "formation_energy_with_fermi_level_in_mid_gap_eV": 0.3, "growth_for_these_energies": {"favours_the_defect": "most", "chemical_potentials_from_elements_at_0_K_eV": {"Ba": -3.16}, "in_equilibrium_with": ["the phases into which the crystal would decompose, in its place", "solid BaNb₂O₆ from the Materials Project", "solid Ba₉Nb₁₀O₃₀ from the Materials Project"]}, "opposite_growth": {"chemical_potentials_from_elements_at_0_K_eV": {"Ba": -5.86}, "in_equilibrium_with": ["the phases into which the crystal would decompose, in its place", "O₂ gas at 1000 K and 1 bar", "solid BaNb₂O₆ from the Materials Project", "solid Ba₅Nb₄O₁₅ from the Materials Project"], "adds_to_formation_energy_eV": 2.7}, "unpaired_electrons": {"+2": 0, "+1": 1, "0": 0}}, "ground_state": {"method": "r²SCAN", "program": "our DFT code", "energy_above_hull_meV_per_atom": 10, "magnetic_order": "none"}, "notes_on_the_results": {"notes": ["Aligned by the mean electrostatic potential, HSE06's valence-band top lies 0.73 eV below r²SCAN's, and its conduction-band bottom 0.30 eV above r²SCAN's, whose gap is 3.23 eV with the supercell's settings. Unless it is said below, a deep level stays put while those edges move, so its depth changes by that edge's shift.", "The formation energies and levels are from single points in our DFT code with r²SCAN, at the same k-point, on the structures that VASP relaxed: the perfect cell's and the defect's at charges of +2, +1 and 0. The elements' energies are our DFT code's too, as the chemical potentials are. The structures, the spins, the orbitals that decide which states count and the relaxation that follows a capture are VASP's. So are r²SCAN's own gap and band edges above.", "At a charge of +1 and 0 the electron has a wide orbital made of the band's own states, so that electron's energy is counted from the conduction-band bottom, and moves with it from r²SCAN to HSE06. It isn't clear whether one of its orbitals shifts with a band edge from r²SCAN to HSE06, which leaves its donor level and its acceptor level unsettled.", "At a charge of +2, it has 7 O at 2.38 to 2.64 Å, and 3 Ba atoms have moved 0.9 to 1.2 Å away from it. At a charge of +1, with one unpaired electron and 79% of the atoms' spin on seven Nb, it has 7 O at 2.39 to 2.63 Å, and 4 Ba atoms have moved 0.9 to 1.1 Å off their sites. At a charge of 0, it has 7 O at 2.39 to 2.63 Å, and 4 Ba atoms have moved 0.9 to 1.2 Å off their sites.", "These energies put the crystal 10 meV per atom above its competing phases of other formulas, which is within the functional's error, so it is taken as level with them, which narrows the chemical potentials' range or fixes them. From its element at 0 K, whatever else that would form, it costs 3.16 eV less.", "The following capture's numbers are only for information, and aren't settled, since a carrier has a wide orbital, which so small a cell confines. At a charge of +1 the defect can capture a hole from the valence-band top, which frees 3.95 eV. The atoms then move, and give 0.34 eV to phonons, so the emission peaks at 3.61 eV. Of that relaxation, 0.21 eV is the correction for the cell's size, mostly for the ions' polarisation beyond it. The motion and its forces are only those within the cell. By the forces that set off that motion, the phonons' mean energy is 76 meV, and so the Huang–Rhys factor is 4.5. That makes the band 0.38 eV wide at half its height in the cold, and 0.40 eV at 300 K. The two states' parabolas cross 9.6 eV up, which is the classical barrier to capture without light. Any error in HSE06's gap passes into these energies.", "No run was made at a negative charge, since the search stops where PBEsol shows no level of the defect's own for more electrons, so such a state isn't ruled out.", "A separate search, for the crystal's doping limits, found this defect lower, with a formation energy at the valence-band top of −5.35 eV at a charge of +3 (for a charged state, that is VASP's energy plus the two codes' difference in this study). So which charges are stable isn't settled, nor is any level or energy that this undercuts.", "These numbers aren't settled, and are only for information. The charges that came out stable are +2, +1 and 0. Counted from the valence-band top, the runs put the level (+1/0) at 3.98 eV.", "O₂ is taken as no richer than at 1000 K and 1 bar, and all else is at 0 K. With the Fermi level less than 1.98 eV above the valence-band top its energy is below zero, so it would form until it had pushed the Fermi level back.", "The charge +1 is stable by only 0.01 eV, which is within this method's error, so it may not be stable at all. Only its likeliest places were calculated, so a lower one may have been missed. Only the nearest neighbours are listed, so longer bonds may be left out. In such a compound of Nb, HSE06's gap may be too wide as well as too narrow, and the levels' depths err with it. The edges' error also passes into the formation energies of charged states, and of those with a shallow or localised carrier."]}, "run_times": {"this_property": ["Our DFT code, r²SCAN single point (22 atoms, 40 k-points): 19 s on 4 vCPUs (AMD EPYC).", "Our DFT code, HSE06 single point (22 atoms, 36 k-points): 82 s on 16 vCPUs (AMD EPYC).", "Our DFT code, r²SCAN single point with band energies (22 atoms, 100 k-points, bands at 4 k-points): 35 s on 4 vCPUs (AMD EPYC).", "Our DFT code, r²SCAN DFPT Γ-point phonons, permittivity and Born charges with their ground state (22 atoms, 40 k-points, further k-points of its own for the field's response): 1.8 min on 16 vCPUs (AMD EPYC).", "Our DFT code, r²SCAN DFPT Γ-point phonons with their ground state (22 atoms, 120 k-points): 3.3 min on 16 vCPUs (AMD EPYC).", "pydefect, finite-size charge corrections, 10 runs: 2 to 4 s each on 4 vCPUs, summing to 31 s.", "Our DFT code, r²SCAN single point, 4 runs (1 k-point): from 23 s (88 atoms) to 94 s (89 atoms, charged cell) on 4 vCPUs, summing to 4.3 min.", "Its runs, timed or not, include those on the perfect crystal, and any on an element, but not those behind its hull of competing phases."]}}